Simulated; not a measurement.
{"formula": "Cu3Zn", "space_group": "Pmmn", "property": "optical response and colour of a metal", "method": {"name": "r²SCAN", "program": "dft", "known_error": "In our tests on 21 metals, its reflectance near 633 nm missed the measured one by 4 percentage points in the median, but by 19 to 28 in copper, TiN and AuAl₂, and in an earlier test by 38 in VN."}, "notes": ["The spectrum is that of independent particles, without local fields or spin–orbit coupling. The free electrons' damping isn't calculated, but taken as 0.1 eV. The transitions between bands are smeared by 0.1 eV, and their lifetimes, which would smooth peaks and dips, are left out.", "A reflectance is a flat surface's at normal incidence, and the colour is that of its mirror reflection in daylight. They and ε are means over polarisations. The film is free-standing and has that mean ε, and the sunlight is AM1.5G. The sphere is far smaller than the wavelength, and a value for a range is a mean over photon energy.", "r²SCAN puts the filled d bands of Cu too high, so any transitions from them begin too low, in a true metal by some tenths of an eV.", "The lowest plasmon is taken as the first energy at which ε₁ rises through zero with an ε₂ under 2, or under 5 if that zero is sharp. The strongest peak of energy loss can lie far higher. Over 8 eV ε₁ often grazes zero, so the plasmon can be many eV wide, and another zero could have counted. Its energy hasn't been tested against measurement."], "structure": {"origin_choice": 2, "cell": {"a": 4.191, "b": 5.126, "c": 4.427}, "sites": [["Cu", "2a", 0.25, 0.25, 0.1712], ["Cu", "4e", 0.25, 0, 0.6666], ["Zn", "2b", 0.25, 0.75, 0.1672]], "relaxed_in": "r²SCAN", "starting_structure": "a calculated one from the Alexandria database"}, "values": {"unscreened_plasma_energy_of_free_electrons_eV": 8.82, "least_unscreened_plasma_energy_over_polarisations_eV": 8.24, "polarisation_of_plasmon_and_onset": "along a", "lowest_plasmon_eV": 12.53, "interband_onset_eV": null, "reflectance_percent": {"450 nm": 63, "550 nm": 79, "633 nm": 88, "650 nm": 88}, "permittivity_at_633_nm": {"ε1": -20, "ε2": 7.6}, "interband_ε2": {"0.5 eV": 5.3, "0.75 eV": 4.9, "1 eV": 8.6, "1.25 eV": 22, "1.5 eV": 21, "2 eV": 6.3, "3 eV": 5.7, "5 eV": 6.5}, "plasmonic_quality_−ε1/ε2_at_633_nm": 2.6, "colour_CIELAB": {"L*": 91, "a*": 1, "b*": 13, "C*": 13}, "sunlight_absorbed_by_an_opaque_piece_percent": 19, "daylight_through_a_10_nm_film_percent": 38, "width_of_hyperbolic_range_eV": 0.0, "absorption_of_a_small_sphere_in_water_um2_per_um3": {"400 to 700 nm": 24, "700 to 1350 nm": 1.8}, "mean_interband_ε2_from_800_to_2500_nm": 13}, "ground_state": {"method": "r²SCAN", "program": "dft", "energy_above_hull_meV_per_atom": 0, "magnetic_order": "none"}, "notes_on_the_results": {"notes": ["The free electrons' plasma energy is 8.82 eV (9.7 along a, 8.2 along b and 8.5 along c). The plasmon is given for light polarised along a, where the crystal conducts best. With the transitions between bands, the lowest plasmon lies at 12.53 eV, where that polarisation's ε₁ rises through zero and ε₂, with the free electrons' part, is 1.4.", "Up to 8 eV, the mean ε₂ of the transitions between bands has local peaks of 26 at 1.4 eV and 7.5 at 4.5 eV. For light polarised along a, the ε₂ of the transitions between bands is already over 1 at 0.3 eV, the lowest energy that is looked at, so no onset is given. But it falls under 1 higher up. Counting only energies below 5 eV, it stays there longest from 0.77 eV, and that stretch ends at 1.95 eV. A clear window, in which it stays under 1 just above the plasmon, is looked for only where the plasmon lies under 5 eV.", "At 633 nm, depending on the polarisation, it reflects 93% along a, 84% along b and 85% along c, a contrast of 9 points.", "Between 0.5 and 5 eV, a small sphere of it in water absorbs with its most prominent peak at 3.69 eV, where its cross-section for each volume is 71 μm² per μm³ and ε is −2.4 + 4.5i for the polarisation that absorbs most. The sphere's plasmon needs ε₁ near −3.5 and a small ε₂.", "From 4.14 eV to 4.33 eV, ε₁ is negative for one polarisation and positive for another. But to count as hyperbolic it has to be larger in size than ε₂ in both, and no such range is 0.05 eV wide. Within that stretch it comes nearest at 4.24 eV, where ε is −1.4 + 7.6i along a, 0.14 + 6.7i along b and −0.34 + 6.5i along c."]}, "run_times": {"this_property": ["r²SCAN single point with independent-particle optics (8 atoms, 588 k-points, 294-point k-mesh for the optics, 104 bands, k·p interpolation between the k-points): 2.6 min on 4 vCPUs (Intel Xeon)."]}}